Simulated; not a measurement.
{"formula": "Cs4KZn3F12", "space_group": "Im-3m", "property": "relaxed structure and formation energy", "method": {"name": "r²SCAN", "program": "dft", "known_error": "On oxides and halides in our tests, it missed measured formation enthalpies by 0.07 eV per atom and volumes by 1% on average. Its competing phases and elements may have used any of our builds. Put on one zero, their energies agreed within 0.13 meV per atom in nine of ten, but about one magnetic run in fifty ended in another state."}, "notes": ["A learned potential took the relaxation's first steps, and DFT finished it. No distortion of lower symmetry was looked for, except any that an order of spins or orbitals brings, so the crystal may be unstable against one.", "The hull is built from a list of measured and predicted phases of these elements, in the same method. Most of those were relaxed by a learned potential and then loosely by DFT, which in a few left the potential's cell as it was.", "The states at the Fermi level are averaged over about 0.1 eV.", "A label such as F1 counts that element's sites, in the structure's order.", "The formation energy is relative to bcc Cs, bcc K, hcp Zn and F₂ molecules.", "Our list of phases has no other structure of this formula, so none was compared.", "Without a U, r²SCAN can turn an insulating oxide or halide with moments into a metal.", "r²SCAN can give a metal moments that are too large, or that the real one lacks, and can choose the wrong order."], "caution": "Some of these results are doubtful; see the notes after them.", "values": {"formation_energy_eV_per_atom": -2.713, "energy_above_hull_meV_per_atom": 12, "cohesive_energy_eV_per_atom": 3.64, "band_gap_eV": 0.0, "states_at_fermi_level_per_eV_per_atom": 0.28, "unenhanced_sommerfeld_coefficient_mJ_per_K2_per_mol_of_atoms": 0.65, "density_g_per_cm3": 4.97, "volume_Å3_per_atom": 16.62, "magnetic_order": "ferromagnetic", "kind_of_order_is_decided_in_this_method": false, "net_moment_μB_per_formula_unit": 1.0, "dimensions_of_bonding": 3, "is_polar": false, "nearest_neighbours_Å": {"Zn–F": 1.85, "K–F": 2.51, "Cs–F": 3.09}, "neighbours": {"Cs": "12 F (6 at 3.09 and 6 at 3.10 Å) [CsF₁₂ cuboctahedron]", "K": "6 F at 2.51 Å [KF₆ octahedron]", "Zn": "6 F (2 at 1.85 and 4 at 2.18 Å, the nearest two 180° apart) [ZnF₆ octahedron, uneven bonds]", "F1": "2 Zn at 2.18 Å (180° apart) and 4 Cs at 3.09 Å", "F2": "1 Zn at 1.85 Å, 1 K at 2.51 Å and 4 Cs at 3.10 Å"}, "shortest_distances_of_other_pairs_Å": {"Cs–K": 3.78, "Cs–Zn": 3.78}, "lowest_mixture_of_other_formulas": [{"formula": "Cs4Zn3F10", "space_group": "Cmce", "share_of_atoms": 0.425, "formation_energy_eV_per_atom": -2.819, "structure_is_from": "the Materials Project"}, {"formula": "Cs2KZnF6", "space_group": "Fm-3m", "share_of_atoms": 0.25, "formation_energy_eV_per_atom": -2.649, "structure_is_from": "Alexandria"}, {"formula": "Cs2ZnF5", "space_group": "P4/mmm", "share_of_atoms": 0.2, "formation_energy_eV_per_atom": -2.551, "structure_is_from": "Alexandria"}, {"formula": "KZnF3", "space_group": "Pm-3m", "share_of_atoms": 0.125, "formation_energy_eV_per_atom": -2.836, "structure_is_from": "the Materials Project"}], "energy_above_that_mixture_meV_per_atom": 12}, "structure": {"cell": {"a": 8.727}, "sites": [["Cs", "8c", 0.25, 0.25, 0.25], ["K", "2a", 0, 0, 0], ["Zn", "6b", 0, 0.5, 0.5], ["F", "12d", 0.25, 0, 0.5], ["F", "12e", 0.2875, 0, 0]], "relaxed_in": "r²SCAN", "before_relaxation": {"source": "a calculated one from the Alexandria database", "space_group": "Im-3m", "cell": {"a": 8.895}, "sites": [["Cs", "8c", 0.25, 0.25, 0.25], ["K", "2a", 0, 0, 0], ["Zn", "6b", 0, 0.5, 0.5], ["F", "12d", 0.25, 0, 0.5], ["F", "12e", 0.2869, 0, 0]]}}, "notes_on_the_results": {"notes": ["A rougher run with slight opposed spins ended close enough in energy to parallel spins that those may not be the lowest, so the kind of order isn't decided.", "Through its 6 F, Zn shares corners with 4 Zn (Zn–F–Zn 180°). That count leaves out Cs and K.", "Its Fermi level lies about 0.1 eV below a gap of about 5.9 eV, with 1 hole between them for every 20 atoms. A functional without exact exchange, or a high symmetry, can spread out a carrier that the real crystal traps."]}, "run_times": {"relaxation_and_ground_state": ["The learned potential PET-MAD, first guess at the structure, which DFT may not use (20 atoms): 13 s on 4 vCPUs (AMD EPYC).", "r²SCAN single point, 6 runs (20 atoms): from 15 s (3×3×3 k-mesh, spin-polarised) to 23 s (5×5×5 k-mesh, spin-polarised, light settings) on 4 vCPUs (Intel Xeon), summing to 1.9 min.", "r²SCAN single point, 4 runs (spin-polarised): from 10 s (20 atoms, 5×5×5 k-mesh, light settings) to 15 s (40 atoms, 54 k-points, light settings) on 16 vCPUs (Intel Xeon), summing to 54 s.", "r²SCAN relaxation (20 atoms, 5×5×5 k-mesh, spin-polarised, 5 steps): 15 s on 16 vCPUs (Intel Xeon).", "r²SCAN single point with band energies, 2 runs (20 atoms, 7×7×7 k-mesh, spin-polarised): 13 s (bands at 23 k-points) and 20 s (bands at 47 k-points) on 16 vCPUs (Intel Xeon).", "Together these used 36 vCPU-minutes."]}}